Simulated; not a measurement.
{"formula": "Ba2PtAu", "space_group": "Fm-3m", "property": "Mössbauer parameters", "of": {"nucleus": "197Au"}, "method": {"name": "r²SCAN", "program": "dft", "known_error": "In our tests on ten salts, and no alloy, its splittings missed the measured ones by 0.4 mm/s on average, and by as much where they were small."}, "notes": ["The parameters are for atoms at rest. They are calculated with harder PAW data than usual. Velocities are for the γ ray of 77.3 keV.", "The line was fitted to shifts from −1.47 to +2.45 mm/s, so one outside that range may be further off.", "The values leave out spin–orbit coupling."], "caution": "The crystal's structure or ground state is in some doubt; see the notes after the results.", "values": {"sites": {"Au": {"isomer_shift_mm_per_s": null, "quadrupole_splitting_mm_per_s": 0}}}, "structure": {"cell": {"a": 7.795}, "sites": [["Ba", "8c", 0.25, 0.25, 0.25], ["Pt", "4a", 0, 0, 0], ["Au", "4b", 0.5, 0.5, 0.5]], "relaxed_in": "r²SCAN", "starting_structure": "a calculated one from the Alexandria database"}, "ground_state": {"method": "r²SCAN", "program": "dft", "energy_above_hull_meV_per_atom": 43, "magnetic_order": "none"}, "notes_on_the_results": {"notes": ["At Au the isomer shift comes out as +8.24 mm/s.", "By Löwdin's projections, Au's d orbitals hold 9.72 electrons. These counts move charge from anions to cations, so they compare only between sites with like neighbours, and to about 0.03 electron.", "The isomer shift is against a source in Pt, from the density at the nucleus by a straight line that is fitted to the measured shifts of 12 sites. It misses those by nearly a fifth of their range, so the shift isn't given as a value.", "The remaining notes are on the crystal's structure and ground state.", "Another structure of this formula, one from the Materials Project in space group Pmc2_1, lies 34 meV per atom below the crystal."]}, "run_times": {"this_property": ["r²SCAN single point with electric field gradients, 2 runs (4 atoms, 800 eV cutoff): 30 s (15×15×15 k-mesh) and 58 s (20×20×20 k-mesh) on 4 vCPUs (Intel Xeon).", "r²SCAN single point (4 atoms, 12×12×12 k-mesh): 13 s on 4 vCPUs (Intel Xeon).", "Together these used 6.7 vCPU-minutes."]}}